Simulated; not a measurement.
{"formula": "AgAs3O8", "space_group": "C2/m", "property": "electric field gradients and quadrupole couplings", "method": {"name": "r²SCAN", "program": "dft", "known_error": "In our tests on 74 crystals, 83 quadrupole couplings of various elements lay typically 10% from the measured ones, and within 25% four times in five, though small ones can be far off."}, "notes": ["The gradients are for atoms at rest. Vzz is the tensor's principal value of largest size. A coupling is the size of eQVzz/h, for the isotope's tabulated quadrupole moment Q (Stone, IAEA, INDC(NDS)-0833, 2021). A site's number counts its element's sites in the structure's order.", "The remaining notes are on the crystal's structure and ground state.", "r²SCAN puts Cu's and Ag's filled d levels too high, so such a compound's gap is typically 0.8 to 1.5 eV too narrow, and can close."], "structure": {"cell": {"a": 7.931, "b": 5.252, "c": 7.601, "beta": 88.77}, "sites": [["Ag", "2a", 0, 0, 0], ["As", "2c", 0, 0, 0.5], ["As", "4i", 0.3499, 0, 0.7033], ["O", "4i", 0.2261, 0, 0.5208], ["O", "4i", 0.2708, 0, 0.9022], ["O", "8j", 0.0173, 0.2414, 0.3249]], "relaxed_in": "r²SCAN", "starting_structure": "a calculated one from the Open Quantum Materials Database"}, "values": {"sites": {"Ag": {"Vzz_1e21_V_per_m2": -12.0, "asymmetry": 0.3}, "As1": {"Vzz_1e21_V_per_m2": 2.71, "asymmetry": 0.51, "Vzz_axis": "at 87° to its shortest bond (to O)", "isotope": "75As", "quadrupole_coupling_size_MHz": 20.4, "highest_NQR_line_MHz": 10.6}, "As2": {"Vzz_1e21_V_per_m2": -12.7, "asymmetry": 0.19, "Vzz_axis": "towards a neighbouring O", "isotope": "75As", "quadrupole_coupling_size_MHz": 95.7, "highest_NQR_line_MHz": 48.2}, "O1": {"Vzz_1e21_V_per_m2": 16.1, "asymmetry": 0.71, "isotope": "17O", "quadrupole_coupling_size_MHz": 9.99, "highest_NQR_line_MHz": 2.77}, "O2": {"Vzz_1e21_V_per_m2": 15.5, "asymmetry": 0.29, "isotope": "17O", "quadrupole_coupling_size_MHz": 9.62, "highest_NQR_line_MHz": 2.84}, "O3": {"Vzz_1e21_V_per_m2": 15.5, "asymmetry": 0.61, "isotope": "17O", "quadrupole_coupling_size_MHz": 9.62, "highest_NQR_line_MHz": 2.71}}}, "ground_state": {"method": "r²SCAN", "program": "dft", "energy_above_hull_meV_per_atom": 39, "magnetic_order": "none"}, "notes_on_the_results": {"notes": ["By Löwdin's projections, As1's p orbital along the axis of Vzz holds 0.64 electrons, and the two across it 0.65 each on average; As2's p orbital along the axis of Vzz holds 0.65 electrons, and the two across it 0.66 each on average. These counts move charge from anions to cations, so they compare only between sites with like neighbours, and to about 0.03 electron. In our tests an imbalance of under 0.2 electron followed the gradient poorly."]}, "run_times": {"this_property": ["r²SCAN single point with electric field gradients (12 atoms, 256 k-points): 12 s on 4 vCPUs (AMD EPYC).", "r²SCAN single point (12 atoms, 256 k-points): 18 s on 4 vCPUs (AMD EPYC).", "Together these used 2.0 vCPU-minutes."]}}